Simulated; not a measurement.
{"formula": "Sc2Ru5AlSi2", "space_group": "P4/mbm", "property": "electric field gradients and quadrupole couplings", "method": {"name": "r²SCAN", "program": "dft", "known_error": "In our tests on 74 crystals, 83 quadrupole couplings of various elements lay typically 10% from the measured ones, and within 25% four times in five, though small ones can be far off."}, "notes": ["The gradients are for atoms at rest. Vzz is the tensor's principal value of largest size. A coupling is the size of eQVzz/h, for the isotope's tabulated quadrupole moment Q (Stone, IAEA, INDC(NDS)-0833, 2021). A site's number counts its element's sites in the structure's order."], "caution": "Some of these results are doubtful; see the notes after them.", "structure": {"cell": {"a": 9.673, "c": 3.157}, "sites": [["Sc", "4g", 0.1715, 0.6715, 0], ["Ru", "2c", 0, 0.5, 0.5], ["Ru", "8j", 0.0694, 0.2037, 0.5], ["Al", "2a", 0, 0, 0], ["Si", "4g", 0.3702, 0.8702, 0]], "relaxed_in": "r²SCAN", "starting_structure": "a calculated one from the Alexandria database"}, "values": {"sites": {"Sc": {"Vzz_1e21_V_per_m2": -2.91, "asymmetry": 0.59, "isotope": "45Sc", "quadrupole_coupling_size_MHz": 15.5, "highest_NQR_line_MHz": 3.2}, "Ru1": {"Vzz_1e21_V_per_m2": 5.41, "asymmetry": 0.71, "isotope": "101Ru", "quadrupole_coupling_size_MHz": 60.2, "highest_NQR_line_MHz": 16.7}, "Ru2": {"Vzz_1e21_V_per_m2": -2.18, "asymmetry": 0.12, "isotope": "101Ru", "quadrupole_coupling_size_MHz": 24.2, "highest_NQR_line_MHz": 7.25}, "Al": {"Vzz_1e21_V_per_m2": 0.91, "asymmetry": 0.0, "Vzz_axis": "along c", "isotope": "27Al", "quadrupole_coupling_size_MHz": 3.21, "highest_NQR_line_MHz": 0.964}, "Si": {"Vzz_1e21_V_per_m2": 0.56, "asymmetry": 0.93}}}, "ground_state": {"method": "r²SCAN", "program": "dft", "energy_above_hull_meV_per_atom": 0, "magnetic_order": "none"}, "notes_on_the_results": {"notes": ["By Löwdin's projections, Al's p orbital along the axis of Vzz holds 0.69 electrons, and the two across it 0.82 each on average. These counts move charge from anions to cations, so they compare only between sites with like neighbours, and to about 0.03 electron. In our tests an imbalance of under 0.2 electron followed the gradient poorly.", "At Sc, Ru1, Ru2 and Si, a coarser mesh of k-points may change the gradient by up to a quarter, or by 0.04 × 10²¹ V/m² where it is small.", "Where the asymmetry is near 1, Vzz's sign and axis say little."]}, "run_times": {"this_property": ["r²SCAN single point with electric field gradients, 2 runs (20 atoms): 10 s (288 k-points) and 17 s (640 k-points) on 16 vCPUs (AMD EPYC).", "r²SCAN single point (20 atoms, 288 k-points): 17 s on 16 vCPUs (AMD EPYC).", "Together these used 12 vCPU-minutes."]}}